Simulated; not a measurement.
{"title": "HCl breaking the Si–N back bond (to *N) of (*N)₂(*NH)SiCl, with H₂O as the proton's relay, on β-Si₃N₄(0001) with 6.0 NH₂ and 6.0 NH per nm²", "sort": "cleavage of a back bond", "process": "chemical etching, by neutral molecules or atoms in a vacuum, with no ions, light or solvent", "equation": "(*N)₂(*NH)SiCl + HCl(g) + H₂O(g) → (*N)(*NH)SiCl₂ + *NH + H₂O(g)", "notation": "A star marks an atom that is bound to the rest of the solid, a dot a dangling bond, and (g) one molecule or atom in the gas.", "surface": "β-Si₃N₄(0001) with 6.0 NH₂ and 6.0 NH per nm². On the reacting Si atom, Cl took the place of NH₂.", "molecules": ["HCl, hydrogen chloride", "H₂O, water"], "series": [{"series": "A molecule breaks one of a surface atom's bonds (the etchant: HCl; the surface: β-Si₃N₄(0001) with 6.0 NH₂ and 6.0 NH per nm²; the site: 1; the bond: to *N (a back bond); the atom's end groups: Cl; the atom's bonds to the solid: 3)", "what_changes": "the proton's relay", "here": "H₂O"}, {"series": "A molecule breaks one of a surface atom's bonds (the etchant: HCl; the proton's relay: H₂O; the surface: β-Si₃N₄(0001) with 6.0 NH₂ and 6.0 NH per nm²; the site: 1; the atom's end groups: Cl; the atom's bonds to the solid: 3; the kind of bond: one to the solid)", "what_changes": "the bond", "here": "to *N (a back bond)"}, {"series": "A molecule breaks one of a surface atom's bonds (the etchant: HCl; the proton's relay: H₂O; the atom's end groups: Cl; the atom's bonds to the solid: 3; the kind of bond: one to the solid)", "what_changes": "the surface and its site, and where an atom has unlike bonds the one that breaks", "here": "β-Si₃N₄(0001) with 6.0 NH₂ and 6.0 NH per nm²; site 1; (*N)₂(*NH)SiCl; bond to *N (a back bond)"}, {"series": "A molecule breaks one of a surface atom's bonds (the etchant: HCl; the proton's relay: H₂O; the surface: β-Si₃N₄(0001) with 6.0 NH₂ and 6.0 NH per nm²; the site: 1; the atom's end groups at first: Cl; the kind of bond: one to the solid; the earlier steps' gas: HCl)", "what_changes": "the number of earlier steps on that atom, and where an atom has unlike bonds the one that breaks", "here": "0, (*N)₂(*NH)SiCl, bond to *N (a back bond)"}, {"series": "A molecule breaks one of a surface atom's bonds (the etchant: HX; the proton's relay: H₂O; the surface: β-Si₃N₄(0001) with 6.0 NH₂ and 6.0 NH per nm²; the site: 1; the bond: to *N (a back bond); the atom's end groups: X; the atom's bonds to the solid: 3)", "what_changes": "the halogen X", "here": "Cl"}], "method": {"slab": "The slab was cut from the bulk crystal, with five atomic planes. Its lowest layers are held at the bulk's places, and their cut bonds are capped with H. Its top was annealed with the learned potential PET-MAD-S 1.6, and r²SCAN+rVV10 then chose among several forms. For this record DFT relaxed all but the 60 held atoms of the slab's 157 (Si₄₅N₆₈H₄₃Cl), in a periodic cell of 13.16 by 13.16 Å at 120° (1.50 nm²) that is 25 Å high. The cell's sides and the held atoms' places were set beforehand, with our DFT code, another plane-wave PAW code.", "dft": "Plane-wave PAW DFT in VASP 6.6.1, with a cutoff of 500 eV, the Γ point alone, Gaussian smearing of 0.01 eV and a dipole correction. Each gas is one molecule in a box, at the same cutoff. The PAW datasets are VASP's Cl_h, H_GW, N_GW_new, O_GW_new and Si, whose projectors are applied in real space on slabs. Structures were converged on r²SCAN+rVV10's own forces, to 0.03 eV/Å unless a doubt says otherwise, by our optimiser, in which a learned potential only chooses the next point. A few later relaxations took BFGS steps instead. Each energy is then a single point from a fresh start, with its total moment held at a whole number. Where a closed shell on a slab had orbitals that polarise easily, or a narrow gap, a start with opposed moments was tried too, and a triplet if that won, if the gap was narrow or, in r²SCAN+rVV10, if one atom had filled and empty levels close together. A molecule with a small gap was tried at other total moments. Other methods began from r²SCAN+rVV10's moments, and on a slab kept an open shell's total. The lowest state is given, and that search can miss a lower one. The values in HSE06-D3(BJ), rev-vdW-DF2 and RPBE are such single points on r²SCAN+rVV10's structures, and not those methods' own minima or saddles. RPBE has no dispersion term, so can put a state that dispersion binds, as it does a large adsorbed molecule, far too high. Short launches in RPBE start each run, seed its spins, and print the charges of r²SCAN+rVV10's orbitals, which they then hold still. Their energies and forces, of which VASP can warn, aren't used. HSE06's exact exchange is on VASP's coarser grid (PRECFOCK = Fast), which by an estimate puts about 1% of such cases off by 0.02 to 0.05 eV, or over 10% of a small value.", "search": "Paths were searched with the potential PET-MAD (PET-MAD-S 1.6, learned from r²SCAN without spin), with D3(BJ) added. From 2 choices of reacting atoms it relaxed 172 poses with the bonds half made, tried to climb from 25 of them to saddles, and drove the bonds from 16 other starts, and found 3 paths, repeats included. 3 of the lowest paths were then tried in DFT. The record gives one that runs downhill from the gas if there is one, and otherwise the lowest, preferring those without side reactions. Each saddle has a negative curvature in DFT, and was followed down on both sides. A lower path, or another reaction altogether, may exist. Any barrier between the gas and the path's start wasn't searched for in DFT. Beside those counts, a second search from 33 new starts, with another learned potential, offered DFT no further path. The lowest product was also sought by a second search, from new starts. Adsorbed forms were then sought again, by 356 relaxations on PET-MAD, this time also keeping those in which a proton passes to a base. Some began on the nearby NH₂ groups, which was only tried for hydrogen halides. DFT relaxed 3 of the new forms, which gave the adsorbed complex.", "clusters": "A value “on a cluster” is the slab's in HSE06-D3(BJ), plus the named method's less HSE06-D3(BJ)'s on H21Cl2N7OSi5, which is cut from each structure around the reacting atoms, with H on its 14 cut bonds. A gas is its own cluster. Those runs are PySCF's, all-electron and scalar-relativistic (X2C), with density fitting and no counterpoise correction. The functionals are in x2c-TZVPPall with added diffuse functions, and the VV10 and rVV10 terms are evaluated on densities that were converged without them. Whatever the cluster leaves out, such as most of a molecule's binding by dispersion, stays the hybrid's. As a test of the cut, the change from r²SCAN+rVV10 to HSE06-D3(BJ) in the barrier differs by 0.05 eV between cluster and slab, or 2% of that value. In six steps of deposition, ωB97M-V's values on a cluster lay a mean 0.07 eV (6%) from its values on the whole slab in our DFT code, mostly binding more, and 0.19 eV (25%) for one adsorption.", "zero_point_terms": "They are harmonic, from the vibrations of 13 atoms at and around the reacting bonds, with all the others held. DFT's are from central differences of 0.03 Å, which soften the turning of an X–H, so that a free H₂'s or HF's reads up to about 200i cm⁻¹. "}, "known_errors": ["Where 17 saddles from the same search were set against experiments, mostly for small molecules on silicon and metals, r²SCAN+rVV10's energy from the gas was off by 0.38 eV on average (70% of their mean size), and too low in 16. Against seven measured activation energies of eliminations from silanes, halodisilanes and germanes in the gas, r²SCAN+rVV10 with zero-point terms was off by 0.18 eV on average (8%), and missed our mark on the changes between like reactions (0.28 eV off, or about 100% of their mean size). On those molecules ωB97M-V (7%) and CCSD(T) (5%) met our marks. The highest step of one atom's removal didn't predict the measured activation energies of eight whole etches of Si and SiO₂, and missed our mark. Three of those, all by halogens or their atoms, had a stage for which no path to a stable product was found, and the other five were off by 0.8 eV on average (about 80%). These checks, and any counts of repeated searches, are from calculations in our DFT code, another code. The quickest 26 of 28 steps that were searched afresh in both codes had the same sort of outcome, though in one a search found only a part of the path. Their r²SCAN+rVV10 barriers and other energies differed by a mean 0.018 eV (under 2%), and by at most 0.05 eV but for two reaction energies (0.13 and 0.28 eV), whose searches probably found different products. The other 2 weren't compared.", "In a random 44 steps with a whole barrier, a harder search from another seed moved that by a mean 0.04 eV (3%), and lowered no highest saddle by over 0.05 eV, but in two it found only a barrier 0.3 or 0.5 eV (5 or 48%) higher. Of eight with a partial or stray path, it lowered one by 1.05 eV (75% of those barriers' mean). Of 11 with no barrier, it gave a saddle in one. ", "Energies are electronic ones, extrapolated to no smearing, with no zero-point, thermal or entropy terms and no spin–orbit coupling. They hold for this slab and coverage, and the slab's size wasn't varied for this case.", "A lower adsorbed form may still lie nearby. "], "doubts": ["The crystal's own narrow channels run straight through the slab, to its held back.", "Some of these results are doubtful; see the notes after them."], "reacting_bonds": {"mechanism_searched": "The reacting Si atom gains Cl, and the N atom from which it parts gains H. The proton goes by way of H₂O, which takes it and gives up one of its own.", "site_and_mechanism": "by a relay", "bonds_to_form": ["Si85–Cl158", "O160–H159", "N94–H161"], "bonds_to_break": ["Cl158–H159", "O160–H161", "Si85–N94"]}, "outcome": "Three saddles were found on the path. The step's largest rise is from the adsorbed complex to the products apart.", "values": [{"quantity": "barrier", "definition": "The energy of saddle 3 less that of the adsorbed complex. It's the path's largest rise from a minimum to a later saddle. The path itself starts 0.81 eV above the latter, and no barrier between those two was calculated.", "eV": {"r²SCAN+rVV10": 3.21, "HSE06-D3(BJ)": 3.26, "rev-vdW-DF2": 3.04, "RPBE": 3.32, "ωB97M-V on a cluster": 3.24}, "agreement": "The slab's 3 methods with dispersion span 0.22 eV, or 7% of r²SCAN+rVV10's value.", "zero_point_term_to_add_eV": {"r²SCAN+rVV10": -0.03}}, {"quantity": "saddle's energy from the gas", "definition": "The energy of saddle 3 less that of the reactants apart. It's negative where the saddle lies below the gas's level.", "eV": {"r²SCAN+rVV10": 1.39, "HSE06-D3(BJ)": 1.46, "rev-vdW-DF2": 1.35, "RPBE": 2.34, "ωB97M-V on a cluster": 1.56}, "agreement": "The slab's 3 methods with dispersion agree on the sign, and span 0.11 eV, or 8% of r²SCAN+rVV10's value. RPBE, without dispersion, has the same sign as r²SCAN+rVV10.", "zero_point_term_to_add_eV": {"r²SCAN+rVV10": 0.21}}, {"quantity": "reverse barrier", "definition": "The energy of saddle 1 less that of intermediate 1. It's the largest such rise on the way back from the path's end.", "eV": {"r²SCAN+rVV10": 0.23, "HSE06-D3(BJ)": 0.28, "rev-vdW-DF2": 0.21, "RPBE": 0.29, "ωB97M-V on a cluster": 0.39}, "agreement": "The slab's 3 methods with dispersion span 0.07 eV, or 30% of r²SCAN+rVV10's value.", "zero_point_term_to_add_eV": {"r²SCAN+rVV10": -0.12}}, {"quantity": "largest rise", "definition": "Each method's own largest rise from one state to a later one, between the reactants and the products, among the states that it calculated. In r²SCAN+rVV10 it's from the adsorbed complex to the products apart. In r²SCAN+rVV10 its surface after the step lies 1.27 eV above the lowest product found, so a better way to the gas may need up to that much less.", "eV": {"r²SCAN+rVV10": 3.72, "HSE06-D3(BJ)": 3.72, "rev-vdW-DF2": 3.5, "RPBE": 3.55, "ωB97M-V on a cluster": 3.68}, "agreement": "The slab's 3 methods with dispersion span 0.22 eV, or 6% of r²SCAN+rVV10's value.", "zero_point_term_to_add_eV": {"r²SCAN+rVV10": -0.11}}, {"quantity": "adsorption energy", "definition": "The energy of the adsorbed complex less that of the reactants apart. It's negative where the gas binds, and includes a proton's move to a base. Only places near the reacting sites were searched.", "eV": {"r²SCAN+rVV10": -1.81, "HSE06-D3(BJ)": -1.8, "rev-vdW-DF2": -1.69, "RPBE": -0.98, "ωB97M-V on a cluster": -1.68}, "agreement": "The slab's 3 methods with dispersion agree on the sign, and span 0.12 eV, or 7% of r²SCAN+rVV10's value. RPBE, without dispersion, has the same sign as r²SCAN+rVV10.", "zero_point_term_to_add_eV": {"r²SCAN+rVV10": 0.24}}, {"quantity": "reaction energy", "definition": "The energy of the products apart less that of the reactants apart. It's negative where the step releases energy. The surface after was relaxed from this path's end, and may not be in its lowest form.", "eV": {"r²SCAN+rVV10": 1.91, "HSE06-D3(BJ)": 1.92, "rev-vdW-DF2": 1.81, "RPBE": 2.57, "ωB97M-V on a cluster": 2.01}, "agreement": "The slab's 3 methods with dispersion agree on the sign, and span 0.11 eV, or 6% of r²SCAN+rVV10's value. RPBE, without dispersion, has the same sign as r²SCAN+rVV10.", "zero_point_term_to_add_eV": {"r²SCAN+rVV10": 0.13}}, {"quantity": "reaction energy to the lowest product found", "definition": "The same equation's energy, to the lowest product found, which was built from another halogen's product of this step, and relaxed by DFT. No path to that product was calculated. This case's series take this value. Its route or site: by a relay. In it N79 is bonded to H161, Si43 and Si67; Si85 is bonded to N99, N94, Cl157 and Cl158; Cl158 is bonded to Si85; H161 is bonded to N79.", "eV": {"r²SCAN+rVV10": 0.64, "HSE06-D3(BJ)": 0.71, "rev-vdW-DF2": 0.67, "RPBE": 1.07}, "agreement": "The slab's 3 methods with dispersion agree on the sign, and span 0.07 eV, or 11% of r²SCAN+rVV10's value. RPBE, without dispersion, has the same sign as r²SCAN+rVV10."}, {"quantity": "reaction energy before anything leaves", "definition": "The energy of the path's end less that of the reactants apart.", "eV": {"r²SCAN+rVV10": 1.39, "HSE06-D3(BJ)": 1.45, "rev-vdW-DF2": 1.35, "RPBE": 2.37, "ωB97M-V on a cluster": 1.55}, "agreement": "The slab's 3 methods with dispersion agree on the sign, and span 0.10 eV, or 7% of r²SCAN+rVV10's value. RPBE, without dispersion, has the same sign as r²SCAN+rVV10.", "zero_point_term_to_add_eV": {"r²SCAN+rVV10": 0.21}}, {"quantity": "desorption energy of what leaves", "definition": "The energy of the products apart less that of the path's end. It includes the surface's relaxation afterwards, and no barrier to it was searched for. In r²SCAN+rVV10 its surface after the step lies 1.27 eV above the lowest product found, so a better way to the gas may need up to that much less.", "eV": {"r²SCAN+rVV10": 0.52, "HSE06-D3(BJ)": 0.46, "rev-vdW-DF2": 0.46, "RPBE": 0.21, "ωB97M-V on a cluster": 0.46}, "agreement": "The slab's 3 methods with dispersion agree on the sign, and span 0.06 eV, or 12% of r²SCAN+rVV10's value. RPBE, without dispersion, has the same sign as r²SCAN+rVV10.", "zero_point_term_to_add_eV": {"r²SCAN+rVV10": -0.08}}], "rate_constants": {"about": "log₁₀ of rates in s⁻¹ over one saddle at one site, by harmonic transition-state theory. Each takes its method's energies, and r²SCAN+rVV10's quantum vibrations of the atoms that the zero-point terms cover, with those under 50 cm⁻¹ raised to that. The spread is that of the methods with dispersion. It isn't the whole error, since tunnelling, other paths, anharmonic motion and the other atoms' entropy are left out. None is given where a barrier is too low for the theory, or from a molecule that the method binds by under 3kT. They haven't been checked against measurements, and aren't rates of growth or etching.", "tables": [{"of": "Backwards from intermediate 1 over saddle 1. The molecule can desorb instead, so this doesn't rank gases by how readily they react.", "rates": [{"celsius": 25, "log10_per_second": {"r²SCAN+rVV10": 10.6, "HSE06-D3(BJ)": 9.7, "rev-vdW-DF2": 10.9, "RPBE": 9.5, "ωB97M-V on a cluster": 7.9}, "spread_in_decades": 3.0}, {"celsius": 250, "log10_per_second": {"r²SCAN+rVV10": 11.4, "HSE06-D3(BJ)": 10.8, "rev-vdW-DF2": 11.5, "RPBE": 10.7, "ωB97M-V on a cluster": 9.8}, "spread_in_decades": 1.7}, {"celsius": 600, "log10_per_second": {"r²SCAN+rVV10": 11.8, "HSE06-D3(BJ)": 11.4, "rev-vdW-DF2": 11.8, "RPBE": 11.4, "ωB97M-V on a cluster": 10.8}, "spread_in_decades": 1.0}]}]}, "notes": ["In the adsorbed complex a proton is already shared or has passed to a base, and no other bond has changed. That is the lowest state found before the highest saddle.", "Where two minima follow each other on the path, the saddle between them wasn't located. They can differ in conformation or in bonding."], "states": {"about": "All of these are r²SCAN+rVV10's, unless a key names another method. An atom's number is its place in the cell, and a bonded neighbour is any atom within about 1.3 times the sum of the covalent radii, which at a saddle can be a mere contact. Energies count from the surface before the step, with any arriving gas far away. An imaginary wavenumber is from DFT's curvature along a direction that the optimiser's model gave, so its size is roughly a lower limit. Stiff vibrations are the harmonic ones above 1300 cm⁻¹, of the atoms around the reacting bonds alone. A slab's gap and edges are those of the whole thin slab at its k-points, surface states and underside included, so they aren't the material's own. Where a molecule has no bound empty level, its LUMO is a state of its box. The dipole is the whole cell's, and is positive where its positive end is on top. Bader's charges are from VASP's smooth valence density, in basins that critic2 found, and in tests lay up to 0.23 e from those of our DFT code (about 6% of Si's, and 10% of H's). ", "in_order": [{"state": "the surface before the step", "is": "a minimum", "lengths_Å": {"Si85–N94": 1.71}, "stiff_vibrations_per_cm": [3387], "bonded_neighbours_Å": {"Si85": "N99 1.69, N94 1.71, N79 1.72, Cl157 2.10", "N94": "Si85 1.71, Si88 1.73, Si91 1.73"}, "bader_charges_e": {"Si85": 3.05, "N94": -2.32}, "gap_eV": {"r²SCAN+rVV10": 3.91, "HSE06-D3(BJ)": 4.36}, "band_edges_from_the_vacuum_eV": {"r²SCAN+rVV10": {"highest_filled": -4.51, "lowest_empty": -0.6}, "HSE06-D3(BJ)": {"highest_filled": -5.13, "lowest_empty": -0.77}}, "dipole_e_Å": 0.53}, {"state": "the first arriving gas", "is": "a molecule of HCl", "lengths_Å": {"Cl158–H159": 1.28}, "stiff_vibrations_per_cm": [2979], "bonded_neighbours_Å": {"Cl158": "H159 1.28", "H159": "Cl158 1.28"}, "bader_charges_e": {"Cl158": -0.3, "H159": 0.3}, "homo_lumo_gap_eV": {"r²SCAN+rVV10": 7.79, "HSE06-D3(BJ)": 8.3}}, {"state": "the second arriving gas", "is": "a molecule of H₂O", "lengths_Å": {"O160–H161": 0.96}, "stiff_vibrations_per_cm": [1629, 3778, 3882], "bonded_neighbours_Å": {"O160": "H161 0.96, H162 0.96", "H161": "O160 0.96"}, "bader_charges_e": {"O160": -1.25, "H161": 0.62}, "homo_lumo_gap_eV": {"r²SCAN+rVV10": 7.19, "HSE06-D3(BJ)": 7.95}}, {"state": "the adsorbed complex", "is": "a minimum off the path, the lowest that was found before the step's heavy atoms react, which may lie at another site", "energy_eV": -1.81, "lengths_Å": {"O160–H159": 2.78, "Cl158–H159": 2.04, "O160–H161": 0.99, "H159–N150": 1.05, "H159–H153": 1.63}, "stiff_vibrations_per_cm": [1640, 2757, 3290, 3370, 3832], "bonded_neighbours_Å": {"N150": "H153 1.03, H156 1.04, H159 1.05, Si93 1.82", "H153": "N150 1.03", "Cl158": "none", "H159": "N150 1.05", "O160": "H162 0.96, H161 0.99", "H161": "O160 0.99"}, "bader_charges_e": {"N150": -1.58, "H153": 0.51, "Cl158": -0.78, "H159": 0.52, "O160": -1.31, "H161": 0.66, "sum over the atoms from the gas": -0.29}, "gap_eV": {"r²SCAN+rVV10": 4.35, "HSE06-D3(BJ)": 4.86}, "dipole_e_Å": -0.1, "other_bonds_since_the_reactants": "N150–H159 formed"}, {"state": "the path's start", "is": "a minimum", "energy_eV": -1.01, "lengths_Å": {"Si85–Cl158": 4.65, "O160–H159": 1.39, "N94–H161": 2.88, "Cl158–H159": 1.43, "O160–H161": 1.02, "Si85–N94": 1.71}}, {"state": "saddle 1", "is": "a saddle", "energy_eV": -0.47, "lengths_Å": {"Si85–Cl158": 4.06, "O160–H159": 1.06, "N94–H161": 1.34, "Cl158–H159": 1.79, "O160–H161": 1.22, "Si85–N94": 1.78}, "angles_deg": {"H159–Cl158–Si85": 60, "N94–Si85–Cl158": 80, "Cl158–H159–O160": 171, "H161–O160–H159": 105, "O160–H161–N94": 178, "Si85–N94–H161": 103}, "imaginary_wavenumber_per_cm": 820, "stiff_vibrations_per_cm": [1440, 1615, 1627, 2275, 3418, 3745], "bonded_neighbours_Å": {"Si85": "N99 1.69, N79 1.71, N94 1.78, Cl157 2.08", "N94": "H161 1.34, Si85 1.78, Si88 1.80, Si91 1.81", "Cl158": "none", "H159": "O160 1.06", "O160": "H162 0.97, H159 1.06, H161 1.22", "H161": "O160 1.22, N94 1.34"}, "bader_charges_e": {"Si85": 3.04, "N94": -2.21, "Cl158": -0.76, "H159": 0.63, "O160": -1.27, "H161": 0.58}, "gap_eV": {"r²SCAN+rVV10": 4.35, "HSE06-D3(BJ)": 4.93}, "dipole_e_Å": -0.28}, {"state": "intermediate 1", "is": "a minimum", "energy_eV": -0.7, "lengths_Å": {"Si85–Cl158": 4.01, "O160–H159": 1.0, "N94–H161": 1.06, "Cl158–H159": 2.06, "O160–H161": 1.88, "Si85–N94": 1.82}, "stiff_vibrations_per_cm": [1652, 2862, 3189, 3346, 3800], "bonded_neighbours_Å": {"Si85": "N99 1.68, N79 1.71, N94 1.82, Cl157 2.06", "N94": "H161 1.06, Si85 1.82, Si88 1.85, Si91 1.85", "Cl158": "none", "H159": "O160 1.00", "O160": "H162 0.96, H159 1.00", "H161": "N94 1.06"}, "bader_charges_e": {"Si85": 3.04, "N94": -2.1, "Cl158": -0.79, "H159": 0.66, "O160": -1.3, "H161": 0.53}, "gap_eV": {"r²SCAN+rVV10": 4.47, "HSE06-D3(BJ)": 5.04}, "dipole_e_Å": -0.46}, {"state": "intermediate 2", "is": "a minimum", "energy_eV": -0.61, "lengths_Å": {"Si85–Cl158": 6.22, "O160–H159": 0.96, "N94–H161": 1.03, "Cl158–H159": 3.43, "O160–H161": 3.73, "Si85–N94": 1.83}}, {"state": "saddle 2", "is": "a saddle", "energy_eV": 0.8, "lengths_Å": {"Si85–Cl158": 5.62, "O160–H159": 0.96, "N94–H161": 1.02, "Cl158–H159": 3.46, "O160–H161": 4.01, "Si85–N94": 2.74}, "angles_deg": {"H159–Cl158–Si85": 140, "N94–Si85–Cl158": 128, "Cl158–H159–O160": 60, "H161–O160–H159": 90, "O160–H161–N94": 98, "Si85–N94–H161": 80}, "stiff_vibrations_per_cm": [1639, 3038, 3284, 3455, 3823], "bonded_neighbours_Å": {"Si85": "N99 1.66, N79 1.68, N103 2.13, Cl157 2.07", "N94": "H161 1.02, Si91 1.73, Si88 1.74", "Cl158": "none", "H159": "O160 0.96", "O160": "H159 0.96, H162 0.99", "H161": "N94 1.02"}, "bader_charges_e": {"Si85": 2.94, "N94": -1.98, "Cl158": -0.79, "H159": 0.63, "O160": -1.32, "H161": 0.45}, "gap_eV": {"r²SCAN+rVV10": 4.24, "HSE06-D3(BJ)": 5.01}, "dipole_e_Å": -0.56, "other_bonds_since_the_reactants": "Si85–N103 formed"}, {"state": "intermediate 3", "is": "a minimum", "energy_eV": 0.79, "lengths_Å": {"Si85–Cl158": 5.53, "O160–H159": 0.96, "N94–H161": 1.02, "Cl158–H159": 3.46, "O160–H161": 4.09, "Si85–N94": 2.93}, "other_bonds_since_the_reactants": "Si85–N103 formed"}, {"state": "intermediate 4", "is": "a minimum", "energy_eV": 0.93, "lengths_Å": {"Si85–Cl158": 5.4, "O160–H159": 0.98, "N94–H161": 1.02, "Cl158–H159": 5.09, "O160–H161": 3.34, "Si85–N94": 2.93}, "other_bonds_since_the_reactants": "Si85–N103 formed"}, {"state": "saddle 3", "is": "a saddle", "energy_eV": 1.39, "lengths_Å": {"Si85–Cl158": 2.59, "O160–H159": 1.0, "N94–H161": 1.01, "Cl158–H159": 5.86, "O160–H161": 3.64, "Si85–N94": 3.16}, "angles_deg": {"H159–Cl158–Si85": 68, "N94–Si85–Cl158": 115, "Cl158–H159–O160": 131, "H161–O160–H159": 49, "O160–H161–N94": 82, "Si85–N94–H161": 48}, "stiff_vibrations_per_cm": [1659, 3132, 3458, 3543, 3839], "bonded_neighbours_Å": {"Si85": "N99 1.72, N79 1.76, N103 1.99, Cl157 2.14, Cl158 2.59", "N94": "H161 1.01, Si91 1.69, Si88 1.71", "Cl158": "Si85 2.59", "H159": "O160 1.00", "O160": "H162 0.96, H159 1.00", "H161": "N94 1.01"}, "bader_charges_e": {"Si85": 2.91, "N94": -2.0, "Cl158": -0.73, "H159": 0.65, "O160": -1.32, "H161": 0.45}, "gap_eV": {"r²SCAN+rVV10": 3.97, "HSE06-D3(BJ)": 4.69}, "dipole_e_Å": 0.08, "other_bonds_since_the_reactants": "Si85–N103 formed"}, {"state": "the path's end", "is": "a minimum", "energy_eV": 1.39, "lengths_Å": {"Si85–Cl158": 2.48, "O160–H159": 1.0, "N94–H161": 1.01, "Cl158–H159": 5.85, "O160–H161": 3.66, "Si85–N94": 3.17}, "stiff_vibrations_per_cm": [1659, 3129, 3466, 3546, 3839], "bonded_neighbours_Å": {"Si85": "N99 1.73, N79 1.77, N103 2.00, Cl157 2.15, Cl158 2.48", "N94": "H161 1.01, Si91 1.69, Si88 1.71", "Cl158": "Si85 2.48", "H159": "O160 1.00", "O160": "H162 0.96, H159 1.00", "H161": "N94 1.01"}, "bader_charges_e": {"Si85": 2.91, "N94": -2.0, "Cl158": -0.73, "H159": 0.65, "O160": -1.32, "H161": 0.45}, "gap_eV": {"r²SCAN+rVV10": 3.97, "HSE06-D3(BJ)": 4.65}, "dipole_e_Å": 0.14, "other_bonds_since_the_reactants": "Si85–N103 formed"}, {"state": "the surface after the step", "is": "a minimum", "lengths_Å": {"Si85–Cl158": 2.35, "N94–H161": 1.01, "Si85–N94": 3.21}, "stiff_vibrations_per_cm": [3489, 3600], "bonded_neighbours_Å": {"Si85": "N99 1.74, N79 1.81, N103 2.00, Cl157 2.15, Cl158 2.35", "N94": "H161 1.01, Si91 1.69, Si88 1.70", "Cl158": "Si85 2.35", "H161": "N94 1.01"}, "bader_charges_e": {"Si85": 2.92, "N94": -2.01, "Cl158": -0.75, "H161": 0.45}, "gap_eV": {"r²SCAN+rVV10": 3.97, "HSE06-D3(BJ)": 4.58}, "band_edges_from_the_vacuum_eV": {"r²SCAN+rVV10": {"highest_filled": -4.88, "lowest_empty": -0.91}, "HSE06-D3(BJ)": {"highest_filled": -5.48, "lowest_empty": -0.91}}, "dipole_e_Å": 0.21, "other_bonds_since_the_reactants": "Si85–N103 formed"}, {"state": "the leaving gas", "is": "a molecule of H₂O", "lengths_Å": {"O160–H159": 0.96}, "stiff_vibrations_per_cm": [1636, 3781, 3885], "bonded_neighbours_Å": {"H159": "O160 0.96", "O160": "H162 0.96, H159 0.96"}, "bader_charges_e": {"H159": 0.62, "O160": -1.24}, "homo_lumo_gap_eV": {"r²SCAN+rVV10": 7.19, "HSE06-D3(BJ)": 7.96}}]}, "structures": {"about": "Positions in Å of the reacting groups and the atoms that hold them, with the vacuum along +z. The minima and saddles are r²SCAN+rVV10's. The slab is periodic in its plane, so two bonded atoms may be printed a cell apart.", "the path's start": "N79 1.97 1.39 11.56; Si85 1.52 2.24 12.98; Si88 3.90 4.04 13.02; Si91 1.15 5.18 13.00; N94 2.19 3.81 13.15; N99 -0.16 2.39 12.94; N103 2.16 -1.08 12.92; Cl157 2.03 1.30 14.79; Cl158 -0.90 3.05 16.86; H159 0.44 3.56 16.79; O160 1.68 4.08 16.46; H161 1.30 4.70 15.74; H162 2.03 3.32 15.96", "saddle 1": "N79 1.98 1.39 11.57; Si85 1.52 2.19 13.01; Si88 3.93 4.04 13.05; Si91 1.10 5.23 13.05; N94 2.17 3.81 13.37; N99 -0.15 2.40 12.95; N103 2.18 -1.11 12.89; Cl157 2.09 1.16 14.73; Cl158 -0.48 3.00 16.45; H159 1.19 3.61 16.22; O160 2.16 3.92 15.93; H161 2.16 3.85 14.71; H162 2.74 3.20 16.22", "saddle 2": "N79 2.02 1.32 11.47; Si85 1.32 1.29 13.01; Si88 3.95 4.02 13.07; Si91 1.14 5.19 13.06; N94 2.23 3.86 13.29; N99 -0.16 2.05 12.95; N103 1.94 -0.74 12.95; Cl157 1.98 1.33 14.97; Cl158 -2.13 -1.53 16.43; H159 3.02 6.73 16.76; O160 3.47 6.97 15.94; H161 2.12 3.59 14.26; H162 3.86 7.86 16.12", "saddle 3": "N79 1.90 1.24 11.57; Si85 1.23 1.02 13.18; Si88 3.98 4.10 13.05; Si91 1.15 5.23 13.03; N94 2.28 4.00 13.24; N99 -0.12 2.06 13.00; N103 1.92 -0.83 13.00; Cl157 2.67 1.42 14.72; Cl158 0.14 0.20 15.39; H159 1.46 5.90 15.62; O160 2.24 6.37 16.01; H161 2.04 3.35 13.98; H162 2.20 6.21 16.96", "the path's end": "N79 1.89 1.24 11.58; Si85 1.22 1.01 13.20; Si88 3.98 4.10 13.05; Si91 1.15 5.23 13.03; N94 2.28 4.00 13.25; N99 -0.12 2.08 13.00; N103 1.93 -0.84 13.00; Cl157 2.70 1.42 14.71; Cl158 0.16 0.21 15.30; H159 1.46 5.91 15.61; O160 2.24 6.37 16.01; H161 2.04 3.34 13.98; H162 2.19 6.22 16.96"}, "notes_on_the_results": {"doubts": ["The path's start lies 0.81 eV above the adsorbed complex. No path up to it was converged, so a higher saddle may lie there."]}, "run_times": ["search for the lowest product with the learned potential PET-MAD and D3(BJ), 2 runs (159 to 162 atoms): 695 to 699 s each on 16 vCPUs (AMD EPYC, Intel Xeon).", "search for the step's paths with the learned potential PET-MAD and D3(BJ) (162 atoms): 15,451 s on 16 vCPUs (AMD EPYC).", "starts for a second search with the learned potential PET-MAD and D3(BJ) (162 atoms): 555 s on 8 vCPUs (AMD EPYC).", "searches for saddles and their ends with a learned potential, and not DFT (162 atoms): 197 s on one shared H100.", "first guesses at the step's saddles with the learned potential PET-MAD and D3(BJ) (159 atoms): 431 s on 16 vCPUs (AMD EPYC).", "relaxations with a learned potential, and not DFT (159 atoms): 53 s on one shared H100.", "checks of the proposed structures with the learned potential PET-MAD and D3(BJ) (159 atoms): 33 s on 8 vCPUs (AMD EPYC).", "search for adsorbed complexes with the learned potential PET-MAD and D3(BJ), 3 runs (162 atoms): 774 to 1,455 s each on 16 vCPUs (AMD EPYC, Intel Xeon).", "single points of a molecule or a capped cluster in HSE06-D3(BJ), ωB97M-V, r²SCAN+rVV10, in a triple-zeta basis, in PySCF, 8 runs (31 to 36 atoms): 303 to 545 s each on 16 vCPUs (AMD EPYC, Intel Xeon).", "single points of a molecule or a capped cluster in HSE06-D3(BJ), ωB97M-V, r²SCAN+rVV10, in a triple-zeta basis, in PySCF, 3 runs (2 to 3 atoms): 6 to 12 s each on 8 vCPUs (AMD EPYC, Intel Xeon)."]}